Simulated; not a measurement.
{"formula": "AlPO4", "space_group": "P3_121", "property": "point defect", "of": {"defect": "N on O's site", "site": ["O", "6c", 0.1557, 0.7413, 0.7833]}, "method": {"name": "HSE06 supercell at one k-point, with the atoms held where r²SCAN left them after a search in PBEsol, and corrected for its size", "program": "VASP 6.6.1, with our DFT code for the band gap and the permittivities, and pydefect 0.10.1 for the correction"}, "notes": ["Each charge's spin was chosen at a k-point that splits degenerate levels, and in PBEsol unless another came close there, so a higher one may be the true one. Only the nearest neighbours are listed, so longer bonds may be left out.", "The remaining notes are on the crystal's structure and ground state.", "The gap in r²SCAN is typically 20 to 30% too narrow, by our tests."], "caution": "Some of these results are doubtful; see the notes after them.", "structure": {"cell": {"a": 4.952, "c": 10.972}, "sites": [["Al", "3a", 0.4658, 0, "1/3"], ["P", "3b", 0.4659, 0, "5/6"], ["O", "6c", 0.1229, 0.7069, 0.2694], ["O", "6c", 0.1557, 0.7413, 0.7833]], "relaxed_in": "r²SCAN", "starting_structure": "a measured one from the Crystallography Open Database"}, "values": {"host_band_gap_eV": 7.71, "stable_charges": [1, 0, -1], "transition_levels": [{"charges": "+1/0", "above_valence_band_eV": 1.34, "below_conduction_band_eV": 6.37}, {"charges": "0/-1", "above_valence_band_eV": 3.66, "below_conduction_band_eV": 4.05}]}, "ground_state": {"method": "r²SCAN", "program": "our DFT code", "energy_above_hull_meV_per_atom": 0, "magnetic_order": "none"}, "notes_on_the_results": {"notes": ["Charges from +1 to −1 were calculated, in a supercell of 72 atoms whose images lie 9.9 Å apart. There, at one mean-value k-point, away from Γ, VASP relaxed eleven defect structures with PBEsol, and then, with r²SCAN, the best at each charge that the defect held. A relaxation stops, often at its first step in the second functional, once it is predicted to gain under 4 meV more in the first or 8 meV in the second, and that gain is counted. One that runs out of steps may have up to 50 meV left. The size correction (after Kumagai and Oba) uses a static permittivity of 4.5. Of two sites it is on the one that is lowest at a charge of −1, by 0.06 eV in PBEsol. Its other charges were started only there, and on another site its levels may differ.", "VASP then ran HSE06 on three of the defect's structures and on the perfect cell, with the atoms held. Those are the states that were stable in r²SCAN or might become so, and the hybrid hasn't tested any other charge. The valence-band top is the perfect cell's highest level, moved by r²SCAN's step from its k-point to the true top, and the gap of 7.7 eV is HSE06's by our DFT code.", "As the Fermi level rises through the gap, the defect's charge goes from +1 to 0, then −1. (+1/0) lies 1.34 eV above the valence-band top and 6.37 eV below the conduction-band bottom. (0/−1) lies 3.66 eV above the valence-band top and 4.05 eV below the conduction-band bottom.", "Counting from the valence-band top, the study from r²SCAN's energies, in the same gap, has (+1/0) at 1.41 eV; (0/−1) at 3.71 eV.", "At a charge of −1, it has 1 P at 1.53 Å and 1 Al at 1.75 Å, where O had 1 P at 1.53 Å and 1 Al at 1.74 Å, and lies 0.3 Å off the site. At a charge of 0, with one unpaired electron and 81% of the atoms' spin on one N, it has 1 P at 1.61 Å and 1 Al at 1.83 Å, where O had 1 P at 1.53 Å and 1 Al at 1.74 Å. At a charge of +1, with two unpaired electrons and 80% of the atoms' spin on one N, it has 1 P at 1.68 Å and 1 Al at 1.94 Å, where O had 1 P at 1.53 Å and 1 Al at 1.74 Å.", "At a charge of +1, HSE06 leaves a force of 0.8 eV/Å, net of any in the perfect cell, on an atom, so that state might gain up to some tenths of an eV by relaxing.", "HSE06 often makes so wide a gap too narrow, by a few tenths of an eV or, in the widest, by over 2 eV, so levels may lie further from one edge or both than is given, and one just inside the true gap may be missed."], "on_the_method": {"known_error": "Only two deep acceptors' levels were checked, which were 0.06 and 0.13 eV deeper than measured."}}, "run_times": {"this_property": ["Our DFT code, r²SCAN single point (18 atoms, 75 k-points): 11 s on 4 vCPUs (AMD EPYC).", "Our DFT code, HSE06 single point with band energies (18 atoms, 36 k-points, bands at 1 k-point): 36 s on 16 vCPUs (AMD EPYC).", "Our DFT code, r²SCAN single point with band energies (18 atoms, 108 k-points, bands at 4 k-points): 8 s on 4 vCPUs (AMD EPYC).", "Our DFT code, r²SCAN DFPT Γ-point phonons, permittivity and Born charges with their ground state (18 atoms, 75 k-points, further k-points of its own for the field's response): 34 s on 16 vCPUs (AMD EPYC).", "pydefect, finite-size charge corrections, 12 runs: 2 s each on 4 vCPUs (AMD EPYC), summing to 24 s.", "Its runs, timed or not, include those on the perfect crystal, and the semilocal search for the defect's structures."]}}